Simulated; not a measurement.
{"step": "AlH3(N(CH3)3)* → AlH3* + N(CH3)3*", "covered_by": "Al*, 14 in the cell, or 13.8 a nm²", "face": "Ru(0001)", "about": "Part of a network of reactions for the thermal atomic layer deposition of Ru on itself. The slab was cut from the crystal at rev-vdW-DF2's lattice (a = 2.711, c = 4.276 Å), and is 6.4 Å thick, with its lowest 50% of atoms held. In rev-vdW-DF2's tests of this slab with Cl, CO and an adatom, a finer k-mesh than the energies' moved an energy of adsorption by up to 0.01 eV (0.5%), a wider cell (where the site was the same) by 0.01 eV (0.6%), and more held layers by 0.07 eV (3.3%), where the percentages are of those energies' mean size.", "method": "Plane-wave PAW DFT in our DFT code. rev-vdW-DF2 made the structures and vibrations, from starts that learned potentials proposed, and r²SCAN+rVV10, optB88-vdW and RPBE are single points on those structures. optB88-vdW is close kin to rev-vdW-DF2, so their agreement shows little. RPBE has no dispersion, so it binds large fragments too weakly, to the slab and to each other. A star marks what is adsorbed. Energies are electronic, with no zero-point energy unless they say so. PET-MAD ran with D3 dispersion. The slab is Ru64, with its lowest 32 atoms held, in a cell of 1.02 nm² by 27.5 Å, with a dipole correction. Its k-mesh is 2×2 shifted for structures and 3×3 shifted for energies, which are extrapolated from a Gaussian smearing of 0.2 eV. Each energy had a search for lower electronic states. rev-vdW-DF2's also tested for a magnet, and the other methods have spin only where it found one. In a bond or a structure the slab's atoms are marked (s) and the layer's (l), and z is from the slab's highest atom under the layer alone. Atoms count as bonded within 1.22 times the sum of their covalent radii plus 0.1 Å, and hollows of different stacking aren't told apart. Wavenumbers are with the slab held still, so by the reduced mass the stretch of a bond to one of its atoms is too low, by up to about half where that atom is much the lighter. The layer is held still too, so the stretch of a heavy atom's bond to one of its light atoms can be several times too low. The layer serves as the surface. Its atoms stay near their places in the lowest arrangement found in which all touch the slab, and none of the slab's moves by over about 1.8 Å. Each energy is taken against that layer alone. Whatever the equation names is added to the whole layer. Whether such a layer would form, or last at a process's temperature, isn't tested here. Each reactant and product is at its lowest found, in a cell of its own with the whole layer.", "the_layer_alone_in_rev-vdW-DF2": {"copies_by_their_bonds": {"Al to 3 Ru": 14}, "contacts_of_bonding_length_between_copies": {"Al–Al": 36}}, "search": "The learned potential PET-MAD began 18 scans and 40 guesses with the bonds half made, and refined the lowest. DFT tried 4 of its lowest paths, and a lower one may exist. Moves between sites are taken to be faster than the step.", "known_errors": ["Against 15 barriers of small molecules on Ru, Rh, Ir and NiAl, derived from measurements (three are those of functionals that match molecular beams, one of them RPBE), the mean absolute error was 0.41 eV (46% of the mean size) in rev-vdW-DF2, 0.50 (55%) in r²SCAN+rVV10, 0.35 (39%) in optB88-vdW and 0.16 (18%) in RPBE. On average rev-vdW-DF2 put the 7 from the gas 0.56 eV (77%) too low, the 5 splittings on the surface 0.29 eV (31%) too low and the 3 recombinations 0.28 eV (22%) too high. In rev-vdW-DF2, 29 differences between them of over 0.2 eV (0.87 on average) were 58% off, and 86% had the right sign. So rev-vdW-DF2 missed our pass mark (0.2 eV and 25%, with differences under 50% off and 85% right in sign). RPBE met it. Trends between faces are barely tested. No measured case had a halogen, a precursor or a large ligand, or was on Mo or a silicide.", "In all 26 whole reactions that were checked against tabulated enthalpies (of metal halides, carbonyls and RuO₄), all four methods put the way from the gaseous precursor to the film too far uphill, by a mean 1.6 to 1.9 eV a molecule (47% to 57% of the mean size). Their spread doesn't show this error, and how it's shared among the steps is unknown.", "That check is of clean faces. Among spectators only two values were checked, water's binding among O on Ru and CO's barrier to burning among O on Rh (with 0.44 of a layer, against the measured 0.5), and the mean absolute error was 0.18 eV (20% of the mean size) in rev-vdW-DF2, 0.33 (37%) in r²SCAN+rVV10, 0.18 (21%) in optB88-vdW and 0.27 (30%) in RPBE. These are too few for a pass.", "A lower arrangement may exist. A fragment that is no step's reactant has seldom had such a start.", "Of 161 random states and tops on covered faces, a search twice as long from another seed found one lower by over 0.1 eV for 29 (18%), by 1.12 eV at most, and only a higher one for 25. It found one for 1 of the 2 that had none.", "In 14 random cases with no spin in the narrower cells, VASP's r²SCAN+rVV10 gave the saddles' heights over their two ends within 0.008 eV of this program's on average (1.0% of their mean size), and 0.04 eV at worst."], "outcome": "On the lowest proposed path DFT found no saddle, and its start relaxed straight to the products. The top is no stationary point: DFT relaxed it with its reacting coordinates held where PET-MAD's path was highest, and with springs on any other bond within the adsorbate that was about to part. Its distances from the slab were held too, as a first relaxation slid away from that point or was otherwise unsound.", "top_above_the_reactants_eV": {"covered": {"rev-vdW-DF2": 0.13, "r²SCAN+rVV10": -0.17, "optB88-vdW": 0.24, "RPBE": 0.21, "range": "0.41 eV, 219% of their mean size (0.41 eV without RPBE)"}, "clean": {"rev-vdW-DF2": 1.38, "r²SCAN+rVV10": 1.58, "optB88-vdW": 1.28, "RPBE": 1.2}}, "top_above_the_free_molecule_eV": {"covered": {"rev-vdW-DF2": -0.82, "r²SCAN+rVV10": -1.42, "optB88-vdW": -0.65, "RPBE": 0.11, "range": "1.53 eV, 204% of their mean size (0.77 eV without RPBE)", "signs": "differ, but only by RPBE's"}, "clean": {"rev-vdW-DF2": -2.78, "r²SCAN+rVV10": -3.18, "optB88-vdW": -2.69, "RPBE": -1.83}}, "rates": {"about": "By transition-state theory, at kT/h over the highest in free energy of the top and the two sides, with no tunnelling, diffusion or count of equivalent paths. Where two fragments meet, a constant is per site, and is to be multiplied by both coverages. The adsorbate's atoms vibrate harmonically on a rigid slab, with imaginary modes and those under 50 cm⁻¹ raised to that, which understates the entropy of what is loosely bound. They leave out the layer's own vibrations and the entropy of its arrangements. The products apart have no energy here, so no rise to them is counted.", "°C": [200, 300, 400], "forward": {"rev-vdW-DF2_zero_point_change_to_the_top_eV": 0.0, "rev-vdW-DF2_prefactor_over_the_top_at_300_°C_per_s": "2.5e+12", "log10_rate_constant_per_s": {"rev-vdW-DF2": [10.9, 11.2, 11.4], "r²SCAN+rVV10": [13.0, 13.1, 13.1], "optB88-vdW": [9.7, 10.2, 10.5], "RPBE": [10.1, 10.5, 10.8], "range": [3.3, 2.9, 2.6], "range_without_RPBE": [3.3, 2.9, 2.6]}}, "from_the_gas": {"about": "Of an ideal gas that is trapped at every collision, and then either leaves or takes this step, on 15 sites a nm².", "collisions_per_site_and_s_at_10_Pa": [8600.0, 7800.0, 7200.0], "log10_chance_per_collision": {"rev-vdW-DF2": [0.0, 0.0, -0.1], "r²SCAN+rVV10": [0.0, 0.0, 0.0], "optB88-vdW": [0.0, -0.2, -0.6], "RPBE": [-6.7, -6.4, -6.1], "range": [6.7, 6.4, 6.1], "range_without_RPBE": [0.0, 0.2, 0.6]}}}, "in_rev-vdW-DF2": {"apart": {"AlH3(N(CH3)3)*": "Al to 4 Al; H to 1 Al (×3)"}, "along_the_path": {"top": {"eV_against_the_top_on_the_structures_mesh": 0.0, "parting_Al1–N6_Å": 2.58, "bonded": "Al to 5 Al and 3 Ru; H to 1 Al (×2); H to 2 Al"}, "after": {"eV_against_the_top_on_the_structures_mesh": -0.26, "parting_Al1–N6_Å": 3.15, "bonded": "Al to 5 Al and 3 Ru; H to 2 Al (×2); H to 1 Al"}}, "at_the_top": {"bonds_to_the_slab_Å": {"Al1–Al(l)": [2.66, 2.74, 2.8, 2.83, 2.83], "Al1–Ru(s)": [2.85, 2.88, 2.9], "H15–Al(l)": [1.63], "H16–Al(l)": [1.71], "H17–Al(l)": [1.79, 2.02]}, "own_bonds_Å": {"C2–N6": 1.47, "N6–C7": 1.47, "N6–C11": 1.47, "Al1–H15": 1.82, "Al1–H16": 1.75, "Al1–H17": 1.84}, "bader_charge_e": "not given, as its basins were doubtful", "work_function_eV": {"the_layer_alone": 4.55, "with_it": 3.53}, "wavenumbers_cm-1": "37i 26 61 65 119 191 196 254 269 274 316 333 371 416 421 445 560 609 803 951 973 998 1000 1028 1073 1075 1183 1196 1231 1234 1244 1386 1387 1422 1425 1425 1429 1449 1453 1454 1457 1717 2877 2883 2890 2977 2980 2984 3019 3029 3032", "structure_Å": "Al1 0.00 0.00 2.46; C2 -0.41 1.68 5.42; H3 -1.46 1.73 5.10; H4 0.14 2.51 4.96; H5 -0.37 1.79 6.52; N6 0.17 0.39 5.01; C7 -0.58 -0.70 5.63; H8 -0.59 -0.59 6.73; H9 -1.62 -0.70 5.26; H10 -0.12 -1.67 5.38; C11 1.58 0.34 5.44; H12 2.02 -0.63 5.18; H13 2.15 1.14 4.94; H14 1.65 0.48 6.53; H15 1.64 -0.33 3.17; H16 -0.31 -1.53 3.25; H17 -1.55 0.72 3.15; Ru(s) -1.39 -0.77 0.05; Ru(s) -0.04 1.54 0.07; Ru(s) 1.27 -0.80 -0.03; Al(l) 1.33 2.46 2.05; Al(l) 2.70 0.00 1.97; Al(l) -2.77 0.02 2.03; Al(l) -1.41 2.42 2.08; Al(l) -1.23 -2.33 2.05"}}, "notes": ["Where a top lies below the reactants or the products, the barrier is only the rise to the higher of those."], "doubts": ["Some of these results are doubtful; see the notes after them."], "notes_on_the_results": {"doubts": ["In rev-vdW-DF2 3 of 5 starts of AlH3(N(CH3)3)* didn't stay as they were. The lowest of those became AlH3* + N(CH3)3*, 0.13 eV below the given state, which may be short-lived.", "On PET-MAD 41 of 112 starts of AlH3(N(CH3)3)* on the clean face broke up, so it may split as it lands. Its state is only the lowest that stayed whole.", "The top moves an atom of the slab or the layer by 1.41 Å, so it doesn't simply lie on the face as that was cut."]}, "run_times": ["a search for a fragment's layers with the learned potential PET-MAD (84 atoms): 786 s on 16 vCPUs (AMD EPYC).", "anneals by molecular dynamics, and relaxations with a learned potential, and not DFT (78 atoms): 122 s on one shared H100.", "relaxations with a learned potential, and not DFT (78 atoms): 1 s on one shared H100.", "rev-vdW-DF2 relaxation of a slab in our DFT code, 4 runs (78 atoms): 26 to 185 s each on 16 vCPUs (AMD EPYC, Intel Xeon).", "rev-vdW-DF2 single point on a slab in our DFT code, with a search for lower electronic states, 4 runs (78 to 95 atoms): 27 to 558 s each on 16 vCPUs (AMD EPYC, Intel Xeon).", "a search for a fragment's poses with the learned potential PET-MAD (95 atoms): 1,159 s on 16 vCPUs (AMD EPYC).", "a search for a step's saddles with the learned potential PET-MAD (95 atoms): 795 s on 16 vCPUs (Intel Xeon).", "rev-vdW-DF2 search for a saddle and its ends in our DFT code, with the learned potential PET-MAD choosing the steps, 2 runs (95 atoms): 962 to 1,909 s each on 16 vCPUs (Intel Xeon).", "r²SCAN+rVV10 single point on a slab in our DFT code, with a search for lower electronic states, 2 runs (78 to 95 atoms): 212 to 233 s each on 16 vCPUs (AMD EPYC, Intel Xeon).", "optB88-vdW single point on a slab in our DFT code, with a search for lower electronic states, 2 runs (78 to 95 atoms): 42 to 43 s each on 16 vCPUs (AMD EPYC).", "RPBE single point on a slab in our DFT code, with a search for lower electronic states, 2 runs (78 to 95 atoms): 42 to 114 s each on 16 vCPUs (AMD EPYC, Intel Xeon).", "rev-vdW-DF2 relaxation of a held top in our DFT code, with the learned potential PET-MAD choosing the steps, 2 runs (95 atoms): 110 to 263 s each on 16 vCPUs (Intel Xeon).", "rev-vdW-DF2 force constants of an adsorbate by finite differences in our DFT code, 3 runs (95 atoms): 633 to 1,692 s each on 16 vCPUs (AMD EPYC, Intel Xeon)."]}